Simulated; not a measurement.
{"formula": "ScNbO4", "space_group": "C2/c", "property": "band gap under pressure", "method": {"name": "r²SCAN, from cells of slightly less and more volume with the shape and atoms relaxed, at 0 K", "program": "dft", "known_error": "In our tests of r²SCAN on nine mostly stiff crystals without moments, the gap's dE/d ln V was on average 1.0 eV from the measured one and its dE/dP 7 meV per GPa, though a soft crystal's error per GPa can be many times that."}, "notes": ["The remaining notes are on the crystal's structure and ground state.", "In a wide-gap oxide of Ti, V, Nb, Ta, Mo or W, the gap in r²SCAN is typically 0 to 15% below the measured edge of absorption, by our tests."], "caution": "Some of these results are doubtful; see the notes after them.", "structure": {"cell": {"a": 6.861, "b": 10.555, "c": 4.954, "beta": 132.81}, "sites": [["Sc", "4e", 0, 0.1283, 0.25], ["Nb", "4e", 0, 0.6125, 0.25], ["O", "8f", 0.1824, 0.2865, 0.6753], ["O", "8f", 0.2463, 0.0332, 0.7766]], "relaxed_in": "r²SCAN", "starting_structure": "a calculated one from the Open Quantum Materials Database"}, "values": {"gap_slope_with_pressure_meV_per_GPa": null, "gap_slope_with_log_volume_eV": null, "least_direct_gap_slope_with_log_volume_eV": null, "hydrostatic_bulk_modulus_GPa": 157}, "ground_state": {"method": "r²SCAN", "program": "dft", "energy_above_hull_meV_per_atom": 29, "band_gap_eV": 3.8, "magnetic_order": "none"}, "notes_on_the_results": {"notes": ["With 2% less and more volume (steps of 0.02 in ln V), and the shape and atoms relaxed, the pressure changes by +3.26 and −3.03 GPa, which is a bulk modulus of 157 GPa. Each 1% of volume changes a by 0.03%, b by 0.54% and c by 0.17%, and the angles too.", "The r²SCAN gap changes by −1 meV when squeezed and by −10 meV when stretched. Those make no single slope. The squeezed side alone gives a dE/d ln V of 0.05 eV and the stretched side −0.48, and neither counts as a result.", "The least direct gap changes by +9 meV when squeezed and by +5 meV when stretched. Those make no single slope. The squeezed side alone gives a dE/d ln V of −0.47 eV and the stretched side 0.23, and neither counts as a result.", "The remaining notes are on the crystal's structure and ground state.", "The crystal lies 29 meV per atom above another structure of this formula, one from the Materials Project in space group P2/c."]}, "run_times": {"this_property": ["r²SCAN relaxation in a fixed cell, 9 runs (12 atoms, 288 k-points): from 8 s (2 steps) to 17 s (5 steps) on 16 vCPUs (AMD EPYC), summing to 2.0 min.", "r²SCAN single point with band energies, 3 runs (12 atoms, 75 k-points): from 12 s (bands at 66 k-points) to 13 s (bands at 65 k-points) on 4 vCPUs (AMD EPYC), summing to 38 s.", "Together these used 35 vCPU-minutes."]}}